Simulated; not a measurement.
{"formula": "Y3GaS", "space_group": "P2_1/m", "property": "relaxed structure and formation energy", "method": {"name": "r²SCAN+rVV10", "program": "dft", "known_error": "On compounds with a large volume per atom in our tests, it missed measured formation enthalpies by 0.06 eV per atom and volumes by 1.7% on average. Its competing phases and elements may have used any of our builds. Put on one zero, their energies agreed within 0.13 meV per atom in nine of ten, but about one magnetic run in fifty ended in another state."}, "notes": ["A learned potential took the relaxation's first steps, and DFT finished it. No distortion of lower symmetry was looked for, except any that an order of spins or orbitals brings, so the crystal may be unstable against one.", "The hull is built from a list of measured and predicted phases of these elements, in the same method. Most of those were relaxed by a learned potential and then loosely by DFT, which in a few left the potential's cell as it was.", "In our tests the cohesive energies of 22 transition metals missed by 0.4 eV per atom on average, and a compound carries its elements' errors in proportion.", "The states at the Fermi level are averaged over about 0.1 eV.", "A label such as Y1 counts that element's sites, in the structure's order."], "caution": "Some of these results are doubtful; see the notes after them.", "structure": {"cell": {"a": 7.917, "b": 3.911, "c": 8.326, "beta": 98.66}, "sites": [["Y", "2e", 0.0802, 0.25, 0.3172], ["Y", "2e", 0.3052, 0.25, 0.9704], ["Y", "2e", 0.612, 0.25, 0.371], ["Ga", "2e", 0.6528, 0.25, 0.7528], ["S", "2e", 0.151, 0.25, 0.6497]], "relaxed_in": "r²SCAN+rVV10", "before_relaxation": {"source": "a calculated one from the Alexandria database", "space_group": "P2_1/m", "cell": {"a": 7.881, "b": 3.952, "c": 8.42, "beta": 99.45}, "sites": [["Y", "2e", 0.0753, 0.25, 0.3179], ["Y", "2e", 0.3039, 0.25, 0.9685], ["Y", "2e", 0.6073, 0.25, 0.3697], ["Ga", "2e", 0.6595, 0.25, 0.7567], ["S", "2e", 0.1547, 0.25, 0.6479]]}}, "values": {"formation_energy_eV_per_atom": -1.204, "energy_above_hull_meV_per_atom": 64, "cohesive_energy_eV_per_atom": 5.03, "band_gap_eV": 0.0, "states_at_fermi_level_per_eV_per_atom": 0.49, "unenhanced_sommerfeld_coefficient_mJ_per_K2_per_mol_of_atoms": 1.15, "density_g_per_cm3": 4.8, "volume_Å3_per_atom": 25.48, "magnetic_order": "antiferromagnetic", "kind_of_order_is_decided_in_this_method": false, "net_moment_μB_per_formula_unit": 0.0, "dimensions_of_bonding": 3, "is_polar": false, "nearest_neighbours_Å": {"Y–S": 2.72, "Y–Ga": 2.94}, "neighbours": {"Y1": "3 S (2 at 2.72 and 1 at 2.74 Å), 2 Ga at 3.00 Å and 1 Y at 3.61 Å", "Y2": "1 S at 2.76 Å, 3 Ga (2 at 3.00 and 1 at 3.52 Å) and 5 Y (2 at 3.59, 1 at 3.61 and 2 at 3.62 Å)", "Y3": "2 S at 2.73 Å, 3 Ga (2 at 2.94 and 1 at 3.15 Å) and 4 Y (2 at 3.57 and 2 at 3.59 Å)", "Ga": "8 Y at 2.94 to 3.52 Å", "S": "6 Y at 2.72 to 2.76 Å [SY₆ octahedron, angles 82 to 96°]"}, "shortest_distances_of_other_pairs_Å": {"Ga–Ga": 3.91}, "lowest_mixture_of_other_formulas": [{"formula": "Y6GaS4", "space_group": "Cmcm", "share_of_atoms": 0.55, "formation_energy_eV_per_atom": -1.854, "structure_is_from": "Alexandria"}, {"formula": "Y3Ga2", "space_group": "I4/mcm", "share_of_atoms": 0.375, "formation_energy_eV_per_atom": -0.662, "structure_is_from": "the Materials Project"}, {"formula": "Y", "share_of_atoms": 0.075}], "energy_above_that_mixture_meV_per_atom": 64}, "notes_on_the_results": {"notes": ["Through its 3 S, Y1 shares edges with 3 Y, and corners with 9 Y (Y–S–Y 89 to 178°). Through its 1 S, Y2 shares corners with 5 Y (Y–S–Y 82 to 166°). Through its 2 S, Y3 shares an edge with 1 Y, and corners with 8 Y (Y–S–Y 82 to 178°). That count leaves out Ga.", "The formation energy is relative to hcp Y (ferromagnetic in r²SCAN+rVV10, unlike the real metal; the moments lower that metal by about 40 meV per Y atom), α-Ga and orthorhombic S₈.", "Another structure of this formula, one built by analogy with a form of Zr₃GaS, in space group Cmcm, lies 54 meV per atom below the crystal. That structure has a formation energy of −1.258 eV per atom and 24.8 Å³ per atom, and is listed with 10 atoms in its primitive cell. On its own mesh of k-points, that structure's gap is zero in r²SCAN+rVV10 (a full calculation may find another magnetic order, and a gap that differs by about 1 eV).", "The magnetic order is undecided, since the lowest states are too close to rank with confidence. Only some starts reach its moments, and DFT often gives such a metal moments that the real one lacks, so this one's may not be real."]}, "run_times": {"relaxation_and_ground_state": ["The learned potential PET-MAD, first guess at the structure, which DFT may not use (10 atoms): 9 s on 4 vCPUs (AMD EPYC).", "r²SCAN+rVV10 single point (10 atoms, 36 k-points, spin-polarised): 38 s on 4 vCPUs (Intel Xeon).", "r²SCAN+rVV10 single point, 20 runs: from 14 s (10 atoms, 336 k-points) to 2.2 min (20 atoms, 96 k-points, spin-polarised, light settings) on 16 vCPUs, summing to 15 min.", "r²SCAN+rVV10 relaxation, 4 runs: from 26 s (10 atoms, 150 k-points, 6 steps) to 2.1 min (20 atoms, 180 k-points, spin-polarised, 4 steps) on 16 vCPUs (Intel Xeon), summing to 4.4 min.", "r²SCAN+rVV10 single point with band energies (20 atoms, 180 k-points, bands at 148 k-points, spin-polarised): 2.4 min on 16 vCPUs (Intel Xeon).", "Together these used 6.0 vCPU-hours."]}}